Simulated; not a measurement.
{"formula": "GaVF6", "space_group": "R-3", "property": "electric field gradients and quadrupole couplings", "method": {"name": "r²SCAN+U (U = 1 eV on V)", "program": "dft", "known_error": "In our tests on 74 crystals, none a known magnet or with a U, 83 quadrupole couplings lay typically 10% from the measured ones, but small ones can be far off, and in four salts with nearly degenerate d orbitals Fe's Mössbauer splittings were mostly 1.6 to 3 times too large."}, "notes": ["The gradients are for atoms at rest. Vzz is the tensor's principal value of largest size. A coupling is the size of eQVzz/h, for the isotope's tabulated quadrupole moment Q (Stone, IAEA, INDC(NDS)-0833, 2021).", "The gradients are those of the magnetic state, whose order, uneven filling of the orbitals or slight distortion can give a site a gradient or an asymmetry that the structure's symmetry forbids. Where it makes a site's atoms differ, the largest is given. An NQR line leaves out the hyperfine field of that order, which would split it.", "The remaining notes are on the crystal's structure and ground state.", "In our tests on five chlorides and bromides, the gap in r²SCAN with a U was up to 1.5 eV too narrow. We have tested no fluoride, whose gap may be several eV too narrow.", "r²SCAN+U can choose the wrong magnetic order, or give one to a crystal that really has none."], "caution": "The crystal's structure or ground state is in some doubt; see the notes after the results.", "values": {"sites": {"Ga": {"Vzz_1e21_V_per_m2": -0.4, "asymmetry": 0.0, "Vzz_axis": "along c", "isotope": "69Ga", "quadrupole_coupling_size_MHz": 1.66, "highest_NQR_line_MHz": 0.83}, "V": {"Vzz_1e21_V_per_m2": 8.17, "asymmetry": 0.0, "isotope": "51V", "quadrupole_coupling_size_MHz": 10.3, "highest_NQR_line_MHz": 2.2}, "F": {"Vzz_1e21_V_per_m2": 12.3, "asymmetry": 0.11}}}, "structure": {"cell": {"a": 5.007, "c": 13.29}, "sites": [["Ga", "3a", 0, 0, 0], ["V", "3b", 0, 0, 0.5], ["F", "18f", 0.005, 0.3834, 0.7486]], "relaxed_in": "r²SCAN+U (U = 1 eV on V)", "starting_structure": "a calculated one from the Alexandria database"}, "ground_state": {"method": "r²SCAN+U", "program": "dft", "energy_above_hull_meV_per_atom": 0, "magnetic_order": "ferromagnetic", "kind_of_order_is_decided_in_this_method": false}, "notes_on_the_results": {"notes": ["By Löwdin's projections, Ga's p orbital along the axis of Vzz holds 0.36 electrons, and the two across it 0.36 each on average. These counts move charge from anions to cations, so they compare only between sites with like neighbours, and to about 0.03 electron. In our tests an imbalance of under 0.2 electron followed the gradient poorly.", "The remaining notes are on the crystal's structure and ground state.", "The magnetic order is undecided, since the lowest states are too close to rank with confidence.", "The electrons with a U may settle in several states, and this is the lowest that a search found in this cell."]}, "run_times": {"this_property": ["r²SCAN+U single point with electric field gradients (8 atoms, 8×8×8 k-mesh, spin-polarised): 25 s on 4 vCPUs (AMD EPYC).", "r²SCAN+U single point (8 atoms, 8×8×8 k-mesh, spin-polarised): 26 s on 4 vCPUs (AMD EPYC).", "Together these used 3.4 vCPU-minutes."]}}